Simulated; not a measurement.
{"formula": "BaCa2Ga2", "space_group": "C2/m", "property": "magnetic moments under pressure", "method": {"name": "r²SCAN, from cells of slightly less and more volume with the shape and atoms relaxed, at 0 K", "program": "dft", "known_error": "In our tests of r²SCAN on three strongly magnetic metals, the net moment's fall with pressure was within 12% of the measured one in two of them, but three times too small in YFe₂, and in 29 crystals whose d ln m/d ln V was 1 or more, another meta-GGA found no magnetic order in half, and typically differed by a factor of two in the rest."}, "caution": "The crystal's structure or ground state is in some doubt; see the notes after the results.", "structure": {"cell": {"a": 12.949, "b": 4.459, "c": 6.077, "beta": 101.65}, "sites": [["Ba", "2a", 0, 0, 0], ["Ca", "4i", 0.3425, 0, 0.413], ["Ga", "4i", 0.267, 0, 0.8931]], "relaxed_in": "r²SCAN", "starting_structure": "a calculated one from the Alexandria database"}, "values": {"log_moment_slope_with_log_volume": 0.0, "hydrostatic_bulk_modulus_GPa": 26.9}, "ground_state": {"method": "r²SCAN", "program": "dft", "energy_above_hull_meV_per_atom": 60, "magnetic_order": "ferromagnetic", "kind_of_order_is_decided_in_this_method": false}, "notes_on_the_results": {"notes": ["With 2% less and more volume (steps of 0.02 in ln V), and the shape and atoms relaxed, in the same magnetic order, the pressure changes by +0.56 and −0.51 GPa, which is a bulk modulus of 26.9 GPa. Each 1% of volume changes a by 0.37%, b by 0.31% and c by 0.33%, and the angles too.", "The integral of the spin density's size, which is 0.19 μB per atom, changes by −0.04% when squeezed and by −0.03% when stretched, so d ln m/d ln V is 0.00. The net moment changes by −0.017 and +0.012 μB per formula unit.", "The remaining notes are on the crystal's structure and ground state.", "The magnetic order is undecided, since no order with opposed spins was tried. DFT often gives a metal weak moments that the real one lacks, so this one's may not be real."]}, "run_times": {"this_property": ["r²SCAN relaxation in a fixed cell, 9 runs (5 atoms, 576 k-points, spin-polarised): from 18 s (2 steps) to 99 s (3 steps) on 16 vCPUs, summing to 7.9 min."]}}